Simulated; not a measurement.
{"formula": "K2WF7", "space_group": "C2/c", "property": "magnetic ground state among collinear orders", "method": {"name": "r²SCAN+U (U = 3 eV on W)", "program": "dft", "known_error": "On oxides and halides with a U in our tests, it told rightly whether a magnet has a net moment or is an antiferromagnet in 158 of 184, missed measured ordered moments by 0.3 μB on average, and gave an order to 10 of 11 that really have none. Its competing phases and elements may have used any of our builds. Put on one zero, their energies agreed within 0.13 meV per atom in nine of ten, but about one magnetic run in fifty ended in another state."}, "notes": ["The moments are spins alone, and a site's is that within a sphere whose radius is about 0.4 of its atom's shortest bond. That holds only a third to three quarters of a 4d or 5d ion's spin.", "The values with spin–orbit coupling rest on a further run, with no atom moved and the spins started along c. All the others leave it out.", "The gap in r²SCAN+U may be too narrow, but a U on Mo or W can also open a gap in a crystal that is really a metal.", "The magnetic orders were compared without spin–orbit coupling, which is strong on W, and can change which is lowest.", "A U can give moments to a compound with one d electron that really has none, as it does the metal SrVO₃, and VO₂, whose ions really pair."], "caution": "Some of these results are doubtful; see the notes after them.", "structure": {"cell": {"a": 13.487, "b": 6.838, "c": 9.317, "beta": 129.99}, "sites": [["K", "8f", 0.1847, 0.0736, 0.2728], ["W", "4e", 0, 0.6113, 0.25], ["F", "4e", 0, 0.903, 0.25], ["F", "8f", 0.091, 0.355, 0.0155], ["F", "8f", 0.1159, 0.381, 0.3634], ["F", "8f", 0.1525, 0.318, 0.7828]], "relaxed_in": "r²SCAN+U (U = 3 eV on W)", "starting_structure": "a calculated one from the Alexandria database"}, "values": {"magnetic_order": "ferromagnetic", "kind_of_order_is_decided_in_this_method": false, "net_moment_μB_per_formula_unit": 1.0, "magnetisation_T": 0.071, "site_moments_μB": {"W": 0.47}, "with_spin_orbit": {"sizes_of_spin_moments_μB": {"W": 0.46}, "net_spin_moment_μB_per_formula_unit": 0.97}, "without_it_on_the_same_k_points": {"sizes_of_spin_moments_μB": {"W": 0.47}, "net_spin_moment_μB_per_formula_unit": 1.0}, "list_of_orders": [{"order": "spins opposed in all of the W–W pairs at 4.90 Å and all at 5.51 Å", "energy_meV_per_magnetic_atom": -0.1}, {"order": "spins opposed in all of the W–W pairs at 4.90 Å and half at 5.51 Å", "energy_meV_per_magnetic_atom": -0.1}, {"order": "spins opposed in half of the W–W pairs at 4.90 Å and all at 5.51 Å", "energy_meV_per_magnetic_atom": -0.1}, {"order": "spins opposed in all of the W–W pairs at 4.90 Å and none at 5.51 Å", "energy_meV_per_magnetic_atom": 0.0}, {"order": "parallel spins", "energy_meV_per_magnetic_atom": 0}]}, "ground_state": {"method": "r²SCAN+U", "program": "dft", "energy_above_hull_meV_per_atom": 31}, "notes_on_the_results": {"notes": ["By their coarse meshes of k-points, the list's energies can be several meV off.", "The lowest orders that were compared lie within 1 meV per magnetic atom of each other, so in this method the crystal would order only below about 10 K, if at all, unless other pairs of spins couple more strongly.", "The crystal lies 31 meV per atom above another structure of this formula, one built by analogy with a form of K₂NbF₇, in space group P2_1/c.", "The magnetic order is undecided, since the lowest states are too close to rank with confidence. One of them has opposed spins and no net moment, and the values are for another.", "No state is clearly lower than this one, of those found from ten collinear starts. The list's distances and energies, per W, are from rougher runs with fewer k-points, on the structure relaxed from parallel spins. With the full k-points, and relaxed only where that promised a gain, the best other state lies 0.1 meV per W lower. That is so slight that parallel spins are shown by convention. The gap depends on the order: in r²SCAN+U and on the same k-points, another state, with opposed spins and no net moment, has a gap that is 0.11 eV wider. The list leaves out further states, from 0.0 up.", "The electrons with a U may settle in several states, and this is the lowest that a search found in this cell. A run that starts from free atoms' orbitals, with high parallel spins, ends instead in another insulating state. That lies 4 meV per atom above the lowest state that a search of the orbitals finds, with both on a starting guess that a learned potential had relaxed and DFT hadn't."]}}